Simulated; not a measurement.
{"formula": "CaSiO3", "space_group": "C2/m", "property": "effective masses", "method": {"name": "r²SCAN without spin–orbit coupling or phonons, as the bare bands' conductivity masses, averaged over each edge's carriers at 300 K", "program": "The DFT code and BoltzTraP2 26.3.1", "known_error": "We have no test on bands as narrow as its holes', whose masses depend strongly on the functional, and whose real carriers often hop as small polarons, while in our tests the electrons' masses of 12 semiconductors were 8% off HSE06's."}, "notes": ["A carrier's mass is the harmonic mean over directions.", "The distance to the next band is the least at one k-point, among the states within 0.1 eV of the edge.", "Coordinates of k are in the reciprocal axes of the conventional cell.", "The remaining notes are on the crystal's structure and ground state.", "The gap in r²SCAN is typically 20 to 30% too narrow, by our tests."], "caution": "The crystal's structure or ground state is in some doubt; see the notes after the results.", "structure": {"cell": {"a": 10.555, "b": 8.071, "c": 8.883, "beta": 106.05}, "sites": [["Ca", "4g", 0, 0.2379, 0], ["Ca", "4i", 0.1684, 0, 0.3292], ["Ca", "4i", 0.4639, 0, 0.6546], ["Si", "4i", 0.2645, 0, 0.9749], ["Si", "8j", 0.1289, 0.181, 0.6888], ["O", "4i", 0.1447, 0, 0.0526], ["O", "4i", 0.1379, 0, 0.5984], ["O", "4i", 0.4105, 0, 0.0892], ["O", "8j", 0.0062, 0.1985, 0.2626], ["O", "8j", 0.1466, 0.3355, 0.5854], ["O", "8j", 0.2456, 0.3398, 0.1488]], "relaxed_in": "r²SCAN", "starting_structure": "a calculated one from the Open Quantum Materials Database"}, "values": {"electron_mass_mₑ": 0.5, "electron_masses_by_direction_mₑ": {"at 13° from a": 0.46, "along b": 0.52, "at 13° from the normal to the ab plane": 0.53}, "electron_density_of_states_mass_mₑ": 0.49, "effective_density_of_conduction_states_at_300_K_per_cm3": 8.7e+18, "conduction_bottom_at": "Γ", "distance_to_the_next_conduction_band_eV": 0.91, "hole_mass_mₑ": 4.0, "hole_masses_by_direction_mₑ": {"at 2° from a": 1.9, "along b": 6.1, "at 2° from the normal to the ab plane": 14}, "hole_density_of_states_mass_mₑ": 7.0, "effective_density_of_valence_states_at_300_K_per_cm3": 4.7e+20, "valence_top_at": "zone-boundary point k = (1, 0, 0)", "distance_to_the_next_valence_band_eV": 0.01}, "ground_state": {"method": "r²SCAN", "program": "dft", "energy_above_hull_meV_per_atom": 32, "magnetic_order": "none"}, "notes_on_the_results": {"notes": ["The remaining notes are on the crystal's structure and ground state.", "The crystal lies 32 meV per atom above another structure of this formula, a measured one (COD 9005777) in space group P-1."]}, "run_times": {"this_property": ["r²SCAN single point with band energies, 5 runs (30 atoms, 30 k-points): from 16 s (bands at 54 k-points) to 47 s (bands at 320 k-points) on 16 vCPUs (AMD EPYC), summing to 2.5 min.", "BoltzTraP2, band interpolation and Boltzmann transport (30 atoms, 7 bands, 437 irreducible k-points): 7 s on 4 vCPUs (AMD EPYC).", "Together these used 40 vCPU-minutes."]}}